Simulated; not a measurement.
{"formula": "CaRu2Sb2", "space_group": "I4/mmm", "property": "optical response and colour of a metal", "method": {"name": "r²SCAN", "program": "dft", "known_error": "In our tests on 21 metals, its reflectance near 633 nm missed the measured one by 4 percentage points in the median, but by 19 to 28 in copper, TiN and AuAl₂, and in an earlier test by 38 in VN."}, "notes": ["The spectrum is that of independent particles, without local fields or spin–orbit coupling. The free electrons' damping isn't calculated, but taken as 0.1 eV. The transitions between bands are smeared by 0.1 eV, and their lifetimes, which would smooth peaks and dips, are left out.", "A reflectance is a flat surface's at normal incidence, and the colour is that of its mirror reflection in daylight. They and ε are means over polarisations. The film is free-standing and has that mean ε, and the sunlight is AM1.5G. The sphere is far smaller than the wavelength, and a value for a range is a mean over photon energy. The dip is the lowest clear local minimum from 390 to 750 nm, and its place is only rough.", "The lowest plasmon is taken as the first energy at which ε₁ rises through zero with an ε₂ under 2, or under 5 if that zero is sharp. The strongest peak of energy loss can lie far higher. Over 8 eV ε₁ often grazes zero, so the plasmon can be many eV wide, and another zero could have counted. Its energy hasn't been tested against measurement."], "values": {"unscreened_plasma_energy_of_free_electrons_eV": 3.63, "least_unscreened_plasma_energy_over_polarisations_eV": 3.23, "polarisation_of_plasmon_and_onset": "along c", "lowest_plasmon_eV": 15.72, "interband_onset_eV": null, "reflectance_percent": {"450 nm": 37, "550 nm": 44, "633 nm": 47, "650 nm": 47}, "permittivity_at_633_nm": {"ε1": 4.7, "ε2": 17}, "dip_in_reflectance": {"wavelength_nm": 400, "reflectance_percent": 31}, "interband_ε2": {"0.5 eV": 13, "0.75 eV": 15, "1 eV": 13, "1.25 eV": 16, "1.5 eV": 19, "2 eV": 17, "3 eV": 6.6, "5 eV": 7.4}, "colour_CIELAB": {"L*": 73, "a*": -1, "b*": 8, "C*": 8}, "sunlight_absorbed_by_an_opaque_piece_percent": 53, "daylight_through_a_10_nm_film_percent": 30, "width_of_hyperbolic_range_eV": 0.0, "absorption_of_a_small_sphere_in_water_um2_per_um3": {"400 to 700 nm": 18, "700 to 1350 nm": 6.7}, "mean_interband_ε2_from_800_to_2500_nm": 15}, "structure": {"cell": {"a": 4.422, "c": 11.102}, "sites": [["Ca", "2a", 0, 0, 0], ["Ru", "4d", 0, 0.5, 0.25], ["Sb", "4e", 0, 0, 0.3668]], "relaxed_in": "r²SCAN", "starting_structure": "a calculated one from the Alexandria database"}, "ground_state": {"method": "r²SCAN", "program": "dft", "energy_above_hull_meV_per_atom": 80, "magnetic_order": "none"}, "notes_on_the_results": {"notes": ["The free electrons' plasma energy is 3.63 eV (3.2 across c and 4.3 along c). The plasmon is given for light polarised along c, where the crystal conducts best. That polarisation's ε₁ first rises through zero at 1.39 eV, but with an ε₂ of 9.6 that is too damped to count as a plasmon. The lowest zero that is sharp, or has little loss, is the plasmon at 15.72 eV.", "Up to 8 eV, the mean ε₂ of the transitions between bands has local peaks of 19 at 1.5 eV and 12 at 3.6 eV. For light polarised along c, the ε₂ of the transitions between bands is already over 1 at 0.3 eV, the lowest energy that is looked at, so no onset is given. A clear window, in which it stays under 1 just above the plasmon, is looked for only where the plasmon lies under 5 eV.", "At 633 nm, by axis, ε is 7.0 + 21i across c and 0.20 + 9.0i along c. Depending on the polarisation, it reflects 50% across c and 40% along c, a contrast of 10 points.", "Between 0.5 and 5 eV, a small sphere of it in water absorbs with its most prominent peak at 2.88 eV, where its cross-section for each volume is 24 μm² per μm³ and ε is −0.10 + 9.0i for the polarisation that absorbs most. By 5 eV that cross-section has risen further, to 52. The sphere's plasmon needs ε₁ near −3.5 and a small ε₂.", "From 6.68 eV to 7.55 eV, ε₁ is negative for one polarisation and positive for another, and that is the widest of several such stretches. But to count as hyperbolic it has to be larger in size than ε₂ in both, and no such range is 0.05 eV wide. Within that stretch it comes nearest at 6.88 eV, where ε is 1.5 + 6.2i across c and −4.0 + 8.6i along c."]}, "run_times": {"this_property": ["r²SCAN single point with independent-particle optics (5 atoms, 576 k-points, 84 bands, k·p interpolation between the k-points): 38 s on 4 vCPUs (AMD EPYC)."]}}